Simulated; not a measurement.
{"formula": "BaMgTe2O7", "space_group": "Ama2", "property": "point defect", "of": {"defect": "interstitial H"}, "method": {"name": "HSE06 supercell at one k-point, with the atoms held where r²SCAN left them after a search in PBEsol, and corrected for its size", "program": "VASP 6.6.1, with our DFT code for the band gap and the permittivities, and pydefect 0.10.1 for the correction"}, "notes": ["Charges from +1 to −1 were calculated, in a supercell of 88 atoms whose images lie 10.1 Å apart. There, at one mean-value k-point, away from Γ, VASP relaxed eleven defect structures with PBEsol, and then, with r²SCAN, the best at each charge that the defect held. A relaxation stops, often at its first step in the second functional, once it is predicted to gain under 4 meV more in the first or 8 meV in the second, and that gain is counted. One that runs out of steps may have up to 50 meV left. The size correction (after Kumagai and Oba) uses a static permittivity of 9.1 to 18.9 by axis.", "Only its likeliest places were calculated, so a lower one may have been missed. Only the nearest neighbours are listed, so longer bonds may be left out.", "The remaining notes are on the crystal's structure and ground state.", "The gap in r²SCAN is typically 20 to 30% too narrow, by our tests."], "caution": "Some of these results are doubtful; see the notes after them.", "structure": {"cell": {"a": 5.579, "b": 15.279, "c": 7.324}, "sites": [["Ba", "4b", 0.25, 0.2088, 0], ["Mg", "4b", 0.25, 0.1175, 0.4856], ["Te", "4b", 0.25, 0.4221, 0.7383], ["Te", "4b", 0.25, 0.4263, 0.2553], ["O", "4a", 0, 0, 0.125], ["O", "4b", 0.25, 0.364, 0.4975], ["O", "4b", 0.25, 0.4857, 0.9641], ["O", "8c", 0.0057, 0.1439, 0.6879], ["O", "8c", 0.0061, 0.3444, 0.8089]], "relaxed_in": "r²SCAN", "starting_structure": "a measured one from the Crystallography Open Database"}, "values": {"host_band_gap_eV": 3.81, "stable_charges": [1, -1], "transition_levels": [{"charges": "+1/-1", "above_valence_band_eV": 2.73, "below_conduction_band_eV": 1.08}]}, "ground_state": {"method": "r²SCAN", "program": "our DFT code", "energy_above_hull_meV_per_atom": 0, "magnetic_order": "none"}, "notes_on_the_results": {"notes": ["VASP then ran HSE06 on five of the defect's structures and on the perfect cell, with the atoms held. Those are the states that were stable in r²SCAN or might become so, and the hybrid hasn't tested any other charge. The valence-band top is the perfect cell's highest level, moved by r²SCAN's step from its k-point to the true top, and the gap of 3.8 eV is HSE06's by our DFT code. These values leave out spin–orbit coupling, which hardly changes the ground state's gap.", "As the Fermi level rises through the gap, the defect's charge goes from +1 to −1. (+1/−1) lies 2.73 eV above the valence-band top and 1.08 eV below the conduction-band bottom. It takes more than one electron at once (negative U), and there the charge 0 lies 0.37 eV higher.", "Counting from the valence-band top, the study from r²SCAN's energies, in the same gap, has (+1/0) at 2.69 eV; (0/−1) unsettled at 3.00 eV. That study's energy at a charge of 0 isn't plain r²SCAN's, whose self-interaction tends to spread a carrier. The trapped electron's energy is taken from its orbital, as calculated in the same structure without that carrier. Not all of that study's levels are settled.", "At a charge of +1, it has 2 O at 1.12 to 1.34 Å. At a charge of −1, it has 1 O at 1.03 Å.", "With self-interaction taken out, the study in r²SCAN traps an electron 1.13 eV from the conduction-band bottom, at a charge of 0. Methods can differ by half an eV or more on such a carrier, even on one structure.", "In r²SCAN the lowest state at a charge of −1 came from the proton's own structure, and lies 0.56 eV below the best from the other starting structures. From +1 to that state the H stays bonded to O, and one Te–O bond lengthens from 1.99 to 2.51 Å.", "HSE06 often makes so wide a gap too narrow, by a few tenths of an eV or, in the widest, by over 2 eV, so levels may lie further from one edge or both than is given, and one just inside the true gap may be missed."], "on_the_method": {"known_error": "This sort of defect wasn't checked systematically, but donors' levels deeper than 0.1 eV were 0.3 eV from measured ones on average, and anion vacancies' 0.5 eV."}}, "run_times": {"this_property": ["Our DFT code, r²SCAN single point (22 atoms, 36 k-points): 17 s on 4 vCPUs (AMD EPYC).", "Our DFT code, HSE06 single point with band energies (22 atoms, 36 k-points, bands at 1 k-point): 2.0 min on 16 vCPUs (AMD EPYC).", "Our DFT code, r²SCAN single point with band energies (22 atoms, 64 k-points, bands at 4 k-points): 23 s on 4 vCPUs (AMD EPYC).", "Our DFT code, r²SCAN DFPT Γ-point phonons, permittivity and Born charges with their ground state (22 atoms, 48 k-points, further k-points of its own for the field's response): 2.4 min on 16 vCPUs (AMD EPYC).", "pydefect, finite-size charge corrections, 23 runs: 2 to 4 s each on 4 vCPUs (AMD EPYC), summing to 62 s.", "Its runs, timed or not, include those on the perfect crystal, and the semilocal search for the defect's structures."]}}